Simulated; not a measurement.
{"formula": "Cd4Te3Se", "space_group": "R3m", "property": "point defect", "of": {"defect": "interstitial Se"}, "method": {"name": "r²SCAN+rVV10 supercell at one k-point, searched from several starting structures in PBEsol, corrected for its size, and set against HSE06's band edges", "program": "VASP 6.6.1, with our DFT code for the band edges and the permittivity, and pydefect 0.10.1 for the correction", "known_error": "This sort of defect wasn't checked systematically, but donors' levels deeper than 0.1 eV were 0.4 eV from measured ones on average, and anion vacancies' 0.6 eV; formation energies were 0.5 eV off for Schottky and Frenkel pairs, nearly all in halides, and a like calculation of neutral oxygen vacancies was 0.8 eV off."}, "notes": ["Charges from 0 to −2 were calculated, in a supercell of 56 atoms whose images lie 12.0 Å apart. There, at one mean-value k-point, away from Γ, VASP relaxed nine defect structures with PBEsol, and then, with r²SCAN+rVV10, the best at each charge that the defect held. A relaxation stops, often at its first step in the second functional, once it is predicted to gain under 4 meV more in the first or 8 meV in the second, and that gain is counted. One that runs out of steps may have up to 50 meV left. The size correction (after Kumagai and Oba) uses a static permittivity of 10.5 to 10.6 by axis.", "Only its likeliest places were calculated, so a lower one may have been missed. Only the nearest neighbours are listed, so longer bonds may be left out.", "The remaining notes are on the crystal's structure and ground state.", "Without spin–orbit coupling, a narrow gap in r²SCAN+rVV10 of a compound of Sb, Te, Hg or Tl can be too wide as well as too narrow.", "With spin–orbit coupling a gap in r²SCAN+rVV10 is usually too narrow, so it needn't be nearer the real one than the gap without."], "structure": {"cell": {"a": 4.536, "c": 44.43}, "sites": [["Cd", "3a", 0, 0, 0], ["Cd", "3a", 0, 0, 0.2473], ["Cd", "3a", 0, 0, 0.4948], ["Cd", "3a", 0, 0, 0.7424], ["Te", "3a", 0, 0, 0.184], ["Te", "3a", 0, 0, 0.4315], ["Te", "3a", 0, 0, 0.9364], ["Se", "3a", 0, 0, 0.6829]], "relaxed_in": "r²SCAN+rVV10", "starting_structure": "a calculated one from the Alexandria database"}, "values": {"host_band_gap_eV": 1.19, "stable_charges": [0], "further_charges_may_be_stable": true, "transition_levels": [], "formation_energy_with_fermi_level_at_valence_band_top_eV": {"0": 1.41, "-1": 3.24, "-2": 4.43}, "formation_energy_with_fermi_level_in_mid_gap_eV": 1.41, "growth_for_these_energies": {"favours_the_defect": "most", "chemical_potentials_from_elements_at_0_K_eV": {"Se": -0.42}, "in_equilibrium_with": ["the phases into which the crystal would decompose, in its place", "elemental Te", "solid CdSe from the Materials Project"]}, "opposite_growth": {"chemical_potentials_from_elements_at_0_K_eV": {"Se": -1.45}, "in_equilibrium_with": ["the phases into which the crystal would decompose, in its place", "elemental Cd", "solid CdTe from the Materials Project"], "adds_to_formation_energy_eV": 1.03}}, "ground_state": {"method": "r²SCAN+rVV10", "program": "our DFT code", "energy_above_hull_meV_per_atom": 14, "magnetic_order": "none"}, "notes_on_the_results": {"notes": ["Aligned by the mean electrostatic potential, HSE06's valence-band top lies 0.22 eV below r²SCAN+rVV10's, and its conduction-band bottom 0.21 eV above r²SCAN+rVV10's, whose gap is 0.76 eV with the supercell's settings. These values leave out spin–orbit coupling, which narrows the ground state's gap by 0.26 eV. Unless it is said below, a deep level stays put while those edges move, so its depth changes by that edge's shift.", "The defect is neutral at every Fermi level, with no level in the gap. No negative state was found to be stable in the gap (though the crossing (0/−2) lies only 0.32 eV inside the conduction band).", "At a charge of 0, it has 1 Se at 2.38 Å and 2 Cd at 2.65 Å, and one Se atom has moved 1.2 Å away from it.", "At a charge of −2 it or the atoms near it can rearrange, but the best such structure that was found misses being stable by 0.64 eV where it comes nearest: it has 4 Cd at 2.59 to 2.91 Å, and one Cd atom has moved 1.0 Å towards it.", "These energies put the crystal 14 meV per atom above its competing phases of other formulas, which is within the functional's error, so it is taken as level with them, which narrows the chemical potentials' range or fixes them. From its element at 0 K, whatever else that would form, it costs 0.42 eV less.", "No run was made at a positive charge, since the search stops where PBEsol shows no level of the defect's own for more holes, so such a state isn't ruled out.", "The remaining notes are on the crystal's structure and ground state.", "Another structure of this formula, one from the Materials Project in space group Pmm2, lies 6 meV per atom below the crystal."]}, "run_times": {"this_property": ["Our DFT code, r²SCAN single point, 2 runs (8 atoms): 11 s (49 k-points) and 16 s (128 k-points) on 4 vCPUs (AMD EPYC).", "Our DFT code, r²SCAN single point with band energies, 3 runs (8 atoms, 100 k-points): from 12 s (bands at 3 k-points) to 24 s (bands at 59 k-points) on 4 vCPUs, summing to 59 s.", "Our DFT code, HSE06 single point (8 atoms, 100 k-points): 95 s on 16 vCPUs (AMD EPYC).", "Our DFT code, r²SCAN DFPT Γ-point phonons, permittivity and Born charges with their ground state (8 atoms, 100 k-points, 675-point k-mesh for the density and further k-points of its own for the field's response): 1.9 min on 16 vCPUs (AMD EPYC).", "pydefect, finite-size charge corrections, 6 runs: 2 to 3 s each on 4 vCPUs, summing to 16 s.", "Its runs, timed or not, include those on the perfect crystal, and any on an element, but not those behind its hull of competing phases."]}}